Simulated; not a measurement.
{"formula": "RbTl2SeF", "space_group": "P2_1/m", "property": "band gap", "method": {"name": "HSE06, without phonons or spin–orbit coupling, but for the values that name the coupling", "program": "dft", "known_error": "In our tests on 150 semiconductors to which it gave 1 to 4 eV, HSE06 missed the measured gap by 0.3 eV on average, and was up to about 1 eV too narrow in ionic ones."}, "notes": ["HSE06's band edges were sought on its k-mesh, at points where the ground state's bands lie at or near their edges, and where its own levels pointed to a narrower gap. So a place that symmetry doesn't fix is usually taken from those bands, and is only rough.", "The change that spin–orbit coupling makes to the gap is from HSE06 made self-consistent with it.", "In our tests on five halides of Tl or Pb, HSE06's gap with the coupling was 0.4 to 1.0 eV narrower than the measured one.", "Coordinates of k are in the reciprocal axes of the conventional cell."], "caution": "The crystal's structure or ground state is in some doubt; see the notes after the results.", "values": {"band_gap_eV": 1.42, "gap_type": "indirect", "valence_top_at": "near k = (0.18, 0, −0.31)", "conduction_bottom_at": "near k = (0, 0.35, 0.49)", "least_direct_gap_eV": 1.55, "least_direct_gap_at": "near k = (0.18, 0, −0.31)", "band_gap_with_spin_orbit_eV": 1.32, "least_direct_gap_with_spin_orbit_eV": 1.4}, "structure": {"cell": {"a": 7.531, "b": 4.385, "c": 8.932, "beta": 95.97}, "sites": [["Rb", "2e", 0.2202, 0.25, 0.4664], ["Tl", "2e", 0.1239, 0.25, 0.8818], ["Tl", "2e", 0.6389, 0.25, 0.8628], ["Se", "2e", 0.6267, 0.25, 0.2211], ["F", "2e", 0.9519, 0.25, 0.6447]], "relaxed_in": "r²SCAN+rVV10", "starting_structure": "a calculated one from the Alexandria database"}, "ground_state": {"method": "r²SCAN+rVV10", "program": "dft", "energy_above_hull_meV_per_atom": 73, "band_gap_eV": 1.18, "band_gap_with_spin_orbit_eV": 1.09, "magnetic_order": "none"}, "notes_on_the_results": {"notes": ["The remaining notes are on the crystal's structure and ground state.", "Started from a learned potential's guess instead, DFT relaxes the crystal into another form, with space group P2_1/m and 29.32 Å³ per atom, which is 7 meV per atom lower, and which the energy above the hull doesn't count."]}, "run_times": {"this_property": ["HSE06 single point with band energies, 2 runs (10 atoms): 22 s (18 k-points, bands at 2 k-points) and 32 s (54 k-points, bands at 14 k-points) on 16 vCPUs (Intel Xeon).", "HSE06+SOC single point with band energies (10 atoms, 18 k-points, bands at 2 k-points): 2.0 min on 16 vCPUs (Intel Xeon).", "Together these used 46 vCPU-minutes."]}}